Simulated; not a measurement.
{"formula": "ErZn", "space_group": "Pm-3m", "property": "Raman spectrum", "method": {"name": "harmonic modes at Γ, from force constants by perturbation theory in r²SCAN", "program": "Our DFT code, with our own scripts for the modes and their symmetries", "known_error": "In our tests on 8 metals, half of 23 measured Raman lines were met within 2.1%, but three were 13 to 15% off."}, "notes": ["The k-points can move a metal's low modes far: in our tests a denser mesh raised one by half in one metal, and made a large imaginary one real in another.", "Our tests of these vibrations against measurement had no crystal with a partly filled 4f shell in the core.", "The remaining notes are on the crystal's structure and ground state.", "Er is calculated as trivalent, with its 4f electrons held in the core, so their moment and levels are left out. Its PAW file is pslibrary's, regenerated with an added f projector that was set by agreement with VASP."], "structure": {"cell": {"a": 3.509}, "sites": [["Er", "1a", 0, 0, 0], ["Zn", "1b", 0.5, 0.5, 0.5]], "relaxed_in": "r²SCAN", "starting_structure": "a calculated one from the Materials Project"}, "values": {"lines_allowed_by_symmetry": 0, "strongest_line_cm-1": null, "strongest_line_percent_of_area": null, "strongest_line_efficiency_1e-9_per_cm_per_sr": 0, "total_efficiency_1e-9_per_cm_per_sr": 0, "lines": [], "optical_modes_by_where_symmetry_allows_them": {"infrared": "T1u"}}, "ground_state": {"method": "r²SCAN", "program": "our DFT code", "energy_above_hull_meV_per_atom": 0, "magnetic_order_without_4f_moments": "none"}, "notes_on_the_results": {"notes": ["There is no first-order Raman line. Weaker scattering by pairs of phonons isn't calculated.", "A separate calculation of its harmonic spectrum, by frozen waves, found no imaginary mode at its own wavevectors."]}, "run_times": {"this_property": ["Our DFT code, r²SCAN DFPT Γ-point phonons with their ground state (2 atoms, 4,394 k-points): 25 s on 16 vCPUs (Intel Xeon)."]}}